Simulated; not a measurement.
{"property": "capture of carriers at a defect's level", "host": "bixbyite In₂O₃", "formula": "In2O3", "space_group": "Ia-3", "defect": "P on a site of O", "symbol": "P_O", "level": "(+4/+3)", "series": ["Capture at the levels of P_O in bixbyite In₂O₃", "Capture at the (+4/+3) level of P_O in bixbyite In₂O₃, alone and with a neighbouring defect", "Capture at the (+4/+3) level of defects on a site of O in bixbyite In₂O₃", "Capture at the (+4/+3) level of P on an anion's site, in several hosts"], "method": "Every value is calculated by DFT, and not measured, in our plane-wave PAW DFT code. Each is under its method's name: the screened hybrid HSE06; DD-r²SCAN, which is r²SCAN with a share of 1/ε∞ = 0.232 of unscreened exact exchange; the middle-range hybrid HISS; or plain r²SCAN, whose gap is too narrow. The cell has 160 sites, on r²SCAN's lattice, with one mean-value k-point and smooth cutoffs centred on 510 eV (HSE06 and HISS) and 540 eV (DD-r²SCAN and r²SCAN). Each charge's start came from a search of many sites, shapes and spins in r²SCAN and HSE06. HSE06 relaxed those starts. To find two states that a downhill path joins, one charge's structure is then given the other charge and relaxed. Each method relaxed both states at those spins, and followed each along the line through the minima, with closed shells kept unpolarised. Lower electronic states were searched for at both minima's structures, and not at the other points. The points take a looser SCF tolerance than the default, which moved a test's energy by under 0.2 meV. Where the carrier leaves its orbital on the defect, the difference of the two curves is extended as a straight line. Levels have Kumagai and Oba's correction (Phys. Rev. B 89, 195205), and count from that method's own band edges. The ions beyond the cell are added, as a second vibration that a point charge displaces, to the relaxation energies, Huang–Rhys factors, light, barriers and cross-sections. Cross-sections follow Alkauskas, Yan and Van de Walle (Phys. Rev. B 90, 075202), on each method's anharmonic curves. All take HSE06's electron–phonon coupling with the bands within 26 meV of the edge, uncorrected for the cell's charge, and a point charge's Sommerfeld factor at HSE06's harmonic mean mass. That analysis is by our own code. There is no spin–orbit coupling, dispersion term, vibrational entropy or narrowing of the gap by vibrations.", "lab_check": {"result": "This kind missed most of the marks that were set before it was compared with measurements. Only its levels passed. The figures are HSE06's, mostly for Si, Ge and GaN, and no gate oxide or silicon nitride was checked.", "levels": "Passed in HSE06 and DD-r²SCAN, and missed in the other two. 55 of 57 were found, and missed by 0.13 eV on average (10% of the gap), and by up to 0.67. DD-r²SCAN's missed by 0.13, HISS's by 0.18 and r²SCAN's by 0.28. Differences within a host missed by 0.14 eV, which is 90% of their mean size, though those over 0.2 eV had the right sign in 93% of pairs. The only three in oxides (Ga₂O₃ and ZnO) were all about 0.4 eV too shallow (34 to 71% of their depth). HSE06's gaps of GaN and AlN are 8% too narrow, and the other hybrids' 5 to 16% too wide. Oxides' gaps may be further off.", "relaxation_energies": "Missed. 20 were too large by 0.17 eV on average (53% of the measured mean), as an offset and not a factor, and the other hybrids' were larger still. In GaN about 0.07 eV of that comes from how the measured ones are defined. Changes within a host were good to 28%, and those over 0.1 eV had the right sign in 96% of pairs. Ten phonon energies were 37% too low, largely as they leave out the ions beyond the cell.", "light": "Missed. All 16 energies were too low, by 0.45 eV on average (17%; DD-r²SCAN's missed by 12% and HISS's by 11%) and by up to 1.3 in ZnO, though changes over 0.2 eV within a host all had the right sign. Ten widths in GaN were within 11% on average, but their order was unreliable.", "cross_sections": "Missed badly. 30 of 44 got a value. The 16 that release under three times their relaxation energy were off by a median factor of 10, and by up to 10⁵. The other 14 were off by a median factor of about 6,000, and by up to 10¹⁰ or more, nearly all too low, as were all 7 at attractive centres.", "barriers": "Missed. The cross-sections' own had a value for only 11, which missed by 0.02 eV on average, or as much as their size. Of the 16 classical barriers on the curves, 8 were under 0.1 eV, and the rest were 0.12 to 2.3 eV. So a high barrier or a small cross-section here doesn't show that the real capture is slow."}, "known_error": "A random sample, of 69 levels of 25 defects, was repeated in HSE06 in a cell about twice as large, at one k-point. In gaps over 2 eV the levels moved by 0.3% of the gap on average, the relaxation energies by 1.5% of their mean and the barriers by 5% of theirs. In narrower gaps those were 1.3%, 7% and 27%, the last mostly in a few cases. Cross-sections typically moved under twofold, but at worst by over 10⁵ (in Ge). By the later, fuller set of those repeats, about one in nine distances between the minima, and one in seven Huang–Rhys factors, moved by 10% or more. Searching 26 crossings in all coordinates changed their barriers by about 20% of their mean, and lowered 5 by over 0.1 eV. In a small cell, VASP's HSE06 repeated 172 sums of the two relaxation energies to 0.3% of their mean in the wider gaps, and to 0.5% in the narrower. In one more it ended in another electronic state, and was 55% higher. A barrier that rests on an extended curve is rough. Searching 47 defects again, with three times the random moves, found a state that was over 0.1 eV lower at 5 of their 154 stable charges (3%), all in oxides.", "definitions": "Q is the mass-weighted distance along the straight line from the higher charge's minimum (x = 0) to the lower's (x = 1). A charge's relaxation energy is its energy at the other's structure above its own minimum. Its phonon energy is from the cell's curvature along Q about that minimum, and its Huang–Rhys factor counts the phonons in its relaxation. A barrier on the curves is the least classical energy at which the two states meet, with the carrier at its band's edge. Tunnelling or a crossing off the line can make a real activation energy far lower, and a repulsive centre's field adds to it. Marcus's is (released − λ)²/4λ, for the mean relaxation energy λ, where the two are within twofold. A capture is inverted if it releases more than the final charge's relaxation energy. Light's energies are vertical ones, between the level and that band's edge. They're given where they lie in the gap and both charges keep the carrier on the defect, and don't show that it glows. A width is at half height, for a Gaussian. It takes one vibration along the line for all those in the cell, and so is narrower than they would give wherever soft and stiff ones both take part. A cross-section is for direct capture by many phonons alone, into one final structure, and is the coefficient over √(3kT/m), with the density-of-states mass. It leaves out capture through excited or hydrogen-like states, other vibrations, Auger capture and light, so a real one can be far larger. The carrier is taken to be in its band, though many oxides trap holes by themselves. A host's atom between the sites, with an empty site beside it, has sometimes just swung aside by about 1 Å, with its bonds whole. A small v is a vacancy.", "notes_with_values_in_HSE06_unless_they_name_another_method": ["In this host HSE06 traps a hole with no defect, about 0.12 eV from its band's edge. So a defect binds one only by as much as its level is deeper than that.", "Some of these results are doubtful; see the notes after them."], "band_gap_eV": {"HSE06": 2.6, "DD-r²SCAN": 3.52, "HISS": 3.55, "r²SCAN": 1.67}, "level_above_valence_band_eV": {"HSE06": 1.38, "DD-r²SCAN": 1.91, "HISS": 1.93, "r²SCAN": 0.7}, "distance_between_the_minima_u½Å": {"HSE06": 8.21, "DD-r²SCAN": 8.24, "HISS": 8.97, "r²SCAN": 4.6}, "longest_move_of_an_atom_Å": {"HSE06": 0.69, "DD-r²SCAN": 0.69, "HISS": 0.74, "r²SCAN": 0.37}, "part_of_each_relaxation_energy_from_ions_beyond_the_cell_eV": 0.22, "states": [{"charge": 4, "net_spin_μB": 1, "structure_in_HSE06": "One P lies between the sites, with 3 O at 1.59 to 1.60 Å and 3 In at 2.63 to 2.81 Å. A 4-fold site of O is empty, 2.70 Å from the P. Of the host's other atoms, these have drawn apart: O–In from 2.21 to 3.01 Å.", "relaxation_energy_eV": {"HSE06": 1.1, "DD-r²SCAN": 1.19, "HISS": 1.28, "r²SCAN": 0.79}, "phonon_energy_meV": {"HSE06": 20, "DD-r²SCAN": 20, "HISS": 21, "r²SCAN": 16}, "Huang_Rhys_factor": {"HSE06": 48.0, "DD-r²SCAN": 50.0, "HISS": 52.0, "r²SCAN": 40.0}}, {"charge": 3, "net_spin_μB": 0, "structure_in_HSE06": "One P lies between the sites, with 3 O at 1.58 to 1.62 Å and 3 In at 2.59 to 2.84 Å. One In lies between the sites, with 3 O at 2.07 to 2.44 Å and 1 P at 2.73 Å. A 6-fold site of In is empty, 2.05 Å from the P and 1.05 Å from the In. A 4-fold site of O is empty, 2.74 Å from the P and 1.52 Å from the In. The two empty sites are 2.14 Å apart. Those two atoms are 2.73 Å apart. Of the host's other atoms, these have drawn apart: O–In from 2.21 to 3.07 Å.", "relaxation_energy_eV": {"HSE06": 0.79, "DD-r²SCAN": 0.87, "HISS": 1.0, "r²SCAN": 0.64}, "phonon_energy_meV": {"HSE06": 14, "DD-r²SCAN": 15, "HISS": 16, "r²SCAN": 16}, "Huang_Rhys_factor": {"HSE06": 42.0, "DD-r²SCAN": 47.0, "HISS": 53.0, "r²SCAN": 29.0}}], "electron_capture": {"reaction": "P_O(+4) + e⁻ → P_O(+3)", "centre": "attractive", "energy_released_eV": {"HSE06": 1.23, "DD-r²SCAN": 1.61, "HISS": 1.62, "r²SCAN": 0.97}, "barrier_rests_on_an_extended_curve_in": "HSE06, DD-r²SCAN, HISS and r²SCAN", "barrier_on_the_curves_eV": {"HSE06": 0.16, "DD-r²SCAN": 0.44, "HISS": 0.3, "r²SCAN": 0.07}, "Marcus's_barrier_eV": {"HSE06": 0.02, "DD-r²SCAN": 0.08, "HISS": 0.05, "r²SCAN": 0.02}, "emitted_light_eV": {"HSE06": 0.44, "DD-r²SCAN": 0.74, "HISS": 0.62, "r²SCAN": 0.33}, "its_width_at_0_K_eV": {"HSE06": 0.31, "DD-r²SCAN": 0.31, "HISS": 0.32}, "absorbed_light_that_frees_the_carrier_eV": {"HSE06": 2.33, "DD-r²SCAN": 2.8, "HISS": 2.9}, "doubts_on_the_cross_section": "A value over 2.0e-13 cm² passes what s-wave scattering allows at 300 K, so it only shows that the capture is very fast.", "direct_multiphonon_cross_section_at_300_K_cm²": {"HSE06": 2e-13, "DD-r²SCAN": 1.9e-15, "HISS": 1.8e-14}, "its_range_among_the_hybrids_in_decades": 2.0, "in_HSE06": {"coupling_eV_per_u½Å": 0.045, "coupling_taken_at": "P_O(+3)", "Sommerfeld_factor_at_300_K": 29.0, "coefficient_at_300_K_cm³_per_s": 5.1e-06, "cross_section_cm²": {"150 K": 2.8e-13, "450 K": 2.1e-13}, "its_activation_energy_near_300_K_eV": 0.0}}, "hole_capture": {"reaction": "P_O(+3) + h⁺ → P_O(+4)", "centre": "repulsive", "energy_released_eV": {"HSE06": 1.38, "DD-r²SCAN": 1.91, "HISS": 1.93, "r²SCAN": 0.7}, "barrier_on_the_curves_eV": {"HSE06": 0.04, "DD-r²SCAN": 0.27, "HISS": 0.21, "r²SCAN": 0.0}, "Marcus's_barrier_eV": {"HSE06": 0.05, "DD-r²SCAN": 0.19, "HISS": 0.14, "r²SCAN": 0.0}, "emitted_light_eV": {"HSE06": 0.28, "DD-r²SCAN": 0.72, "HISS": 0.65}, "its_width_at_0_K_eV": {"DD-r²SCAN": 0.34, "HISS": 0.34}, "absorbed_light_that_frees_the_carrier_eV": {"HSE06": 2.17, "DD-r²SCAN": 2.78, "HISS": 2.92, "r²SCAN": 1.34}, "doubts_on_the_cross_section": "In HSE06 and HISS the curves cross close to the minimum at which the coupling was taken, where a coupling that is linear in the move vanishes, so the cross-section may be off tenfold or more, mostly by being too small. A point charge overstates the repulsion of so heavy or weakly screened a carrier.", "direct_multiphonon_cross_section_at_300_K_cm²": {"HSE06": "under 1e-24", "DD-r²SCAN": "under 1e-24", "HISS": "under 1e-24"}, "in_HSE06": {"coupling_eV_per_u½Å": 0.003, "coupling_taken_at": "P_O(+3)", "Sommerfeld_factor_at_300_K": 6.1e-14}}, "agreement_between_methods": {"the_level_lies": {"in the gap's upper half": "HSE06, DD-r²SCAN and HISS", "in the gap's lower half": "r²SCAN"}, "the_lower_barrier_on_the_curves_is": {"the hole's": "HSE06, DD-r²SCAN, HISS and r²SCAN"}, "the_electron's_capture_is": {"inverted": "HSE06, DD-r²SCAN, HISS and r²SCAN"}, "the_hole's_capture_is": {"inverted": "HSE06, DD-r²SCAN and HISS", "not inverted": "r²SCAN"}, "range_of_λ_among_the_hybrids_as_percent_of_its_mean": 19}, "atoms_in_HSE06": {"orbital_that_takes_the_carrier": "By Löwdin's projections at x = 0.5 and one k-point, which can make like atoms differ, it has 31% on In1 (mostly s), 10% on P1 (mostly p), 8% on In2 (mostly p) and 6% on O10 (mostly p), and 5% on the half of the atoms that is furthest from the defect.", "bonds_and_near_distances_that_change_most_Å_from_+4_to_+3": ["O9–In1 2.178 → 3.091", "In8–O9 2.258 → 2.135", "In9–O3 2.560 → 2.446", "O9–In7 2.246 → 2.133", "In10–O2 2.569 → 2.669", "O9–In11 2.182 → 2.092"], "columns": "atom | place at x = 0, in Å from the defect's middle | move to x = 1, in Å | moments at x = 0 and 1, in μB | Bader charges likewise", "nearest_atoms": ["P1 | -1.33 0.23 -0.04 | -0.01 0.20 0.04 | 0.08 0.00 | 2.38 2.36", "O1 | -1.21 -0.09 1.51 | 0.03 0.16 0.02 | 0.05 0.00 | -1.51 -1.51", "O2 | -2.83 -0.21 -0.37 | -0.02 0.12 0.07 | 0.02 0.00 | -1.51 -1.50", "O3 | -1.49 1.80 -0.28 | -0.09 0.17 0.00 | 0.01 0.00 | -1.50 -1.50", "In1 | 0.68 1.32 1.30 | 0.43 -0.51 -0.16 | 0.33 0.00 | 1.42 1.00", "In2 | 2.83 -1.61 1.08 | -0.05 0.05 -0.01 | 0.09 0.00 | 1.86 1.76", "In3 | 0.35 -1.61 -1.60 | 0.02 -0.01 0.00 | 0.02 0.00 | 1.92 1.92", "In4 | 2.84 1.04 -1.26 | 0.04 -0.03 -0.03 | 0.04 0.00 | 1.90 1.88", "O4 | 1.70 -2.77 -0.32 | 0.00 -0.05 -0.01 | 0.01 0.00 | -1.29 -1.30", "O5 | 1.66 -0.15 -2.54 | 0.01 -0.02 -0.02 | 0.01 0.00 | -1.30 -1.30", "In5 | -2.42 1.00 -2.30 | 0.00 -0.01 0.01 | 0.00 0.00 | 1.95 1.94", "O6 | 1.39 2.43 -0.37 | 0.01 -0.06 -0.01 | 0.06 0.00 | -1.28 -1.29", "O7 | 3.98 -0.56 -0.39 | 0.07 -0.01 -0.02 | 0.02 0.00 | -1.29 -1.30", "In6 | -2.58 -1.95 1.22 | 0.04 0.09 -0.04 | 0.00 0.00 | 1.96 1.96", "O8 | 3.70 -0.13 2.36 | 0.07 0.04 0.03 | 0.03 0.00 | -1.30 -1.31", "O9 | -0.84 2.43 2.40 | -0.19 0.14 0.11 | 0.01 0.00 | -1.30 -1.30", "In7 | -2.35 0.98 3.21 | 0.01 0.07 0.01 | 0.00 0.00 | 1.98 1.98", "O10 | 2.04 2.27 2.50 | -0.11 -0.08 -0.04 | 0.07 0.00 | -1.28 -1.29", "In8 | -2.30 3.52 1.07 | -0.01 0.05 0.06 | 0.00 0.00 | 1.99 1.99", "In9 | -0.07 3.51 -1.55 | -0.01 -0.03 0.06 | 0.01 0.00 | 1.98 1.99", "In10 | -4.57 -1.64 -1.61 | -0.02 0.00 0.01 | 0.00 0.00 | 1.99 1.98", "In11 | 0.59 3.56 3.60 | -0.06 -0.04 -0.05 | 0.00 0.00 | 1.98 1.99"]}, "curves_in_HSE06": {"columns": "x | Q in u½Å | the cell's energy in eV above its own minimum, of P_O(+4) | of P_O(+3). Brackets mark a point that the curve leaves out, as one charge's electrons are changing their state there or before it, and a dash one that wasn't obtained.", "points": ["-0.58 | -4.76 | 2.683 | (3.471)", "-0.47 | -3.89 | 1.465 | (2.254)", "-0.35 | -2.86 | 0.626 | (1.397)", "-0.28 | -2.26 | 0.344 | (1.091)", "0.00 | 0.00 | 0.000 | 0.564", "0.17 | 1.37 | 0.059 | 0.442", "0.33 | 2.74 | 0.183 | 0.344", "0.50 | 4.10 | 0.329 | 0.240", "0.67 | 5.47 | 0.485 | 0.131", "0.83 | 6.84 | 0.662 | 0.040", "1.00 | 8.21 | 0.881 | 0.000", "1.33 | 10.93 | 1.562 | 0.242", "1.50 | 12.34 | 2.128 | 0.637", "1.70 | 13.98 | 3.078 | 1.446", "1.89 | 15.51 | (4.371) | 2.661"]}, "repeats": {"HSE06_in_80_sites_at_one_k_point": {"note": "A relaxation energy is a rough one, from an extended curve.", "level_above_valence_band_eV": 1.42, "distance_u½Å": 8.83, "relaxation_energies_eV": [1.18, 0.79], "barriers_eV": {"hole": 0.03}}, "HSE06_in_320_sites_at_one_k_point": {"note": "A relaxation energy is a rough one, from an extended curve.", "level_above_valence_band_eV": 1.45, "distance_u½Å": 8.02, "relaxation_energies_eV": [1.11, 0.73], "barriers_eV": {"hole": 0.06}, "cross_sections_at_300_K_cm²": {"electron": 2.3e-13, "hole": "under 1e-24"}}, "electron's_barrier_in_HSE06_by_a_search_in_all_coordinates_eV": "0.12, by extrapolation", "hole's_barrier_in_HSE06_by_a_search_in_all_coordinates_eV": "0.03, by extrapolation"}, "host_crystal": {"primitive_cell_Å": ["5.0785 5.0785 5.0785", "5.0785 -5.0785 -5.0785", "-5.0785 5.0785 -5.0785"], "supercell_matrix": [[-1, 1, 0], [-1, -1, -2], [-1, -2, -1]], "nearest_image_Å": 14.4, "means_over_directions_in_r²SCAN": {"optical_permittivity": 4.31, "static_permittivity": 10.5, "mean_longitudinal_optical_phonon_meV": 70}, "masses_of_one_band_and_valley_in_HSE06": {"electron": {"density_of_states": 0.22, "harmonic_mean": 0.22}, "hole": {"density_of_states": 5.0, "harmonic_mean": 4.4}}}, "notes_on_the_results": {"notes_with_values_in_HSE06_unless_they_name_another_method": ["In P_O(+4), P has left its site.", "P_O(+4) is never the lowest charge (a negative U), by at least 0.66 eV: +5 and +3 are equal at 2.04 eV from the valence band's edge.", "In P_O(+3), P has left its site.", "In HSE06, DD-r²SCAN and HISS an atom moves by over 0.6 Å, so one straight vibration describes the change only roughly.", "In r²SCAN an atom ended over 0.25 Å from its start, so the values are for another structure than HSE06's."]}, "run_times": ["HSE06 relaxation and search for lower electronic states in our DFT code, 3 runs (160 atoms): 21 to 38 s each on one H200.", "HSE06 in our DFT code: both charges' relaxations, the points of both curves, and the searches for lower electronic states, 3 runs (80 to 320 atoms): 101 to 747 s each on one H200.", "HSE06 relaxation of the perfect supercell, and band edges in the primitive cell, in our DFT code, 2 runs (80 to 160 atoms): 11 to 18 s each on one H200.", "HSE06 electron–phonon couplings with the band edges in our DFT code, 2 runs (160 to 320 atoms): 234 to 991 s each on one H200.", "DD-r²SCAN in our DFT code: both charges' relaxations, the points of both curves, and the searches for lower electronic states (160 atoms): 332 s on one H200.", "DD-r²SCAN relaxation of the perfect supercell, and band edges in the primitive cell, in our DFT code (160 atoms): 17 s on one H100.", "HISS in our DFT code: both charges' relaxations, the points of both curves, and the searches for lower electronic states (160 atoms): 263 s on one H200.", "HISS relaxation of the perfect supercell, and band edges in the primitive cell, in our DFT code (160 atoms): 38 s on one H200.", "r²SCAN in our DFT code: both charges' relaxations, the points of both curves, and the searches for lower electronic states (160 atoms): 681 s on 32 vCPUs (AMD EPYC).", "r²SCAN relaxation of the perfect supercell, and band edges in the primitive cell, in our DFT code (160 atoms): 28 s on 32 vCPUs (AMD EPYC).", "HSE06 relaxation of the perfect supercell, and band edges in the primitive cell, in our DFT code (320 atoms): 21 s on one H100.", "HSE06 search for the two states' crossing in all coordinates, in our DFT code, 2 runs (160 atoms): 372 to 480 s each on one H200.", "two points in the RPA on HSE06's orbitals in our DFT code, in the small cell, 2 runs (80 atoms): 172 to 282 s each on one H200."]}